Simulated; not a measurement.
{"formula": "AgSbS2", "space_group": "C2/c", "property": "large polarons", "method": {"name": "r²SCAN, by Fröhlich's model and Feynman's solution of it, from the band masses, the Born charges and the vibrations at Γ", "program": "dft", "known_error": "In our tests on six simple semiconductors and halides, the electrons' coupling lay within 20% of the value that follows from measurements in five (listed by Devreese, arXiv:cond-mat/0004497) and was half of it in CuCl (whose measured phonon we took from memory), and holes, edges of d or f bands and compounds of Pb, Bi or Po weren't tested."}, "notes": ["Spin–orbit coupling is left out. Where an edge is made of the levels of Sb, other than s levels, it can change that carrier's mass severalfold, and the other values change with the mass.", "Masses are in electron masses, at the polar phonons' energy from each band edge, and α is the Fröhlich coupling. The model leaves out short-range forces, which can trap a carrier whatever its α.", "Here k is in the reciprocal vectors of the cell that is given.", "The remaining notes are on the crystal's structure and ground state.", "r²SCAN puts Cu's and Ag's filled d levels too high, so such a compound's gap is typically 0.6 to 1.1 eV too narrow, and can close."], "caution": "Some of these results are doubtful; see the notes after them.", "values": {"electron_frohlich_coupling": null, "electron_polaron_binding_meV": null, "electron_polaron_mass_m_e": null, "hole_frohlich_coupling": null, "hole_polaron_binding_meV": null, "hole_polaron_mass_m_e": null, "mean_longitudinal_polar_phonon_meV": null}, "structure": {"cell": {"a": 12.796, "b": 4.627, "c": 13.274, "beta": 98.65}, "sites": [["Ag", "4a", 0, 0, 0], ["Ag", "4e", 0, 0.4918, 0.25], ["Sb", "8f", 0.2451, 0.0244, 0.8722], ["S", "8f", 0.1087, 0.3075, 0.4142], ["S", "8f", 0.1439, 0.1522, 0.699]], "relaxed_in": "r²SCAN", "starting_structure": "a measured one from the Crystallography Open Database"}, "ground_state": {"method": "r²SCAN", "program": "dft", "energy_above_hull_meV_per_atom": 0, "magnetic_order": "none"}, "notes_on_the_results": {"notes": ["A polar vibration is so soft that the coupling depends on small errors in the forces. The lowest polar one lies at 32 cm⁻¹, and its kinetic energy is 82% Ag. Adding (2.5 meV)² to the square of each vibration's energy changes the coupling by more than our limit of 8%.", "ε∞ is 8.27 and ε₀ is 14.8, and 1/ε∞ − 1/ε₀, as a mean over directions, is 0.0515. The longitudinal polar modes that screen most lie between 6 and 41 meV. One mean stands for them only roughly. Of all this, only ε∞ counts as a value.", "Electrons, at a point near k = (0.37, 0, 0.12): the conductivity mass is 0.60, and α uses ⟨√m⟩² = 0.64. Summed over the polar modes, α is 1.11, and with a mean phonon of 21 meV the length √(ħ/2mω) is 16.8 Å. The polaron is bound by 23.7 meV, and its mass is 0.74. With the band's anisotropy, the coupling is taken to add to the polaron's mass as α = 1.22 would in a round band. By direction and band, the masses run from about 0.46 to 1.5 or more, so one mass stands for them only roughly. None of these numbers for the electrons counts as a value, since they rest on that soft vibration.", "Holes, at a point near k = (0.03, 0.32, 0): the conductivity mass is 1.2, and α uses ⟨√m⟩² = 1.3. Summed over the polar modes, α is 1.59, and with a mean phonon of 21 meV the length √(ħ/2mω) is 11.9 Å. The polaron is bound by 34.0 meV, and its mass is 1.6. With the band's anisotropy, the coupling is taken to add to the polaron's mass as α = 1.79 would in a round band. By direction and band, the masses run from about 0.63 to 2.8 or more, so one mass stands for them only roughly. Another valley at a point near k = (0.86, 0, −0.28), 0.07 eV further from the gap, is left out. None of these numbers for the holes counts as a value, since they rest on that soft vibration.", "The remaining notes are on the crystal's structure and ground state.", "Learned potentials relaxed some other structures of this formula and put them higher, and DFT didn't calculate them, so one may still be lower."]}, "run_times": {"this_property": ["r²SCAN DFPT Γ-point phonons, permittivity and Born charges with their ground state (16 atoms, 40 k-points, further k-points of its own for the field's response): 3.3 min on 16 vCPUs (AMD EPYC).", "r²SCAN single point with band energies, 2 runs (16 atoms, 30 k-points): 16 s (bands at 196 k-points) and 31 s (bands at 393 k-points) on 16 vCPUs (AMD EPYC).", "r²SCAN single point with band energies, 3 runs (16 atoms, 30 k-points): from 11 s (bands at 1 k-point) to 18 s (bands at 16 k-points) on 4 vCPUs (AMD EPYC), summing to 46 s.", "Together these used 69 vCPU-minutes."]}}